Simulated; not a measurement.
{"formula": "MgNbRuIn", "space_group": "F-43m", "property": "electronic permittivity and Born charges", "method": {"name": "HSE06 perturbation theory, with the ions held, on the structure from r²SCAN", "program": "dft", "known_error": "In our tests of HSE06 on 19 crystals without moments, the electronic permittivity was typically 2% from the measured one, and at worst 35% too low."}, "notes": ["The indices and the reflectance, at normal incidence, hold well below the gap and above the vibrations, and the polarisability is by Clausius and Mossotti's relation.", "The structure's stability wasn't tested in HSE06.", "The remaining notes are on the crystal's structure and ground state.", "In an intermetallic compound, boride, carbide or silicide of a transition metal, the gap in r²SCAN can be too wide as well as too narrow."], "caution": "Some of these results are doubtful; see the notes after them.", "structure": {"cell": {"a": 6.46}, "sites": [["Mg", "4a", 0, 0, 0], ["Nb", "4c", 0.25, 0.25, 0.25], ["Ru", "4b", 0.5, 0.5, 0.5], ["In", "4d", 0.75, 0.75, 0.75]], "relaxed_in": "r²SCAN", "starting_structure": "a calculated one from the Open Quantum Materials Database"}, "values": {"electronic_permittivity": 25.1, "refractive_index": 5.01, "principal_refractive_indices": [5.005, 5.005, 5.005], "birefringence": 0.0, "reflectance_below_the_gap": 0.445, "electronic_polarisability_Å3_per_formula_unit": 14.3, "electronic_permittivity_tensor": [[25.1, 0, 0], [0, 25.1, 0], [0, 0, 25.1]], "born_charges_e": [{"site": "Mg", "mean": 2.38}, {"site": "Nb", "mean": 4.29}, {"site": "Ru", "mean": -8.15}, {"site": "In", "mean": 1.48}]}, "ground_state": {"method": "r²SCAN", "program": "dft", "energy_above_hull_meV_per_atom": 70, "magnetic_order": "none"}, "notes_on_the_results": {"notes": ["Where the gap without exact exchange is narrow or closed, as it is here, HSE06's electronic permittivity can be far off."]}, "run_times": {"this_property": ["HSE06 single point (4 atoms, 5×5×5 k-mesh): 9 s on 16 vCPUs (Intel Xeon).", "HSE06 DFPT permittivity and Born charges with their ground state (4 atoms, 5×5×5 k-mesh, further k-points of its own for the field's response): 25 s on 16 vCPUs (Intel Xeon).", "Together these used 9.1 vCPU-minutes."]}}